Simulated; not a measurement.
{"formula": "Gd0.25Y0.75VO3", "space_group": "Pnma", "property": "random alloy", "of": {"alloy": "Gd1-xYxVO3", "x": 0.75}, "method": {"name": "r²SCAN+U (U = 1 eV on V) on a special quasirandom cell of 80 atoms, at 0 K and without the entropy of mixing; the gap is HSE06's without spin–orbit coupling, from that cell's highest filled level to its lowest empty one", "program": "The DFT code, and icet 4.0 for the arrangement", "known_error": "In our tests on seven magnetic oxides of Ti or V, HSE06's gap was 0.9 to 2.2 eV wider than the measured one."}, "notes": ["The gap is that of one small arrangement, whose outermost levels may lie on a few atoms, so it can differ in a larger cell.", "In our tests two codes' mixing energies differed by up to 1.3 meV per atom, which here would be 0.03 eV in the interaction parameter.", "r²SCAN+U can choose the wrong magnetic order for an end member, or give one to a crystal that really has none.", "The cell holds only 4 Gd atoms, so it is a rough stand-in for a random alloy.", "The distances are means over each shared site's 8 nearest atoms."], "structure": {"cell": {"a": 5.688, "b": 7.547, "c": 5.287}, "sites": [[{"Gd": 0.25, "Y": 0.75}, "4c", 0.0703, 0.25, 0.4811], ["V", "4a", 0, 0, 0], ["O", "4c", 0.4576, 0.25, 0.612], ["O", "8d", 0.1897, 0.5559, 0.6959]], "relaxed_in": "r²SCAN+U", "starting_structure": "one between the relaxed GdVO3 and YVO3, both begun in the structure of GdVO3, which is a calculated one from the Materials Project"}, "values": {"band_gap_eV": 2.39, "mixing_energy_meV_per_atom": 0.6, "interaction_parameter_eV_per_shared_site": 0.015, "formation_energy_eV_per_atom": -3.273, "net_spin_moment_μB_per_atom": 0.05, "mean_sizes_of_spin_moments_in_atomic_spheres_μB": {"Gd": 6.83, "V": 1.52}, "density_g_per_cm3": 6.0, "volume_Å3_per_atom": 11.35, "volume_above_vegards_law_percent": 0.0, "mean_nearest_neighbour_distances_Å": {"Gd–O": 2.45, "Y–O": 2.43}}, "ground_state": {"method": "r²SCAN+U", "program": "dft", "energy_above_hull_meV_per_atom": 1}, "notes_on_the_results": {"notes": ["The cell's spins were started in the ferrimagnetic order that was found for GdVO3, but any on Y as they lie in YVO3, with its ions' orbitals filled as in the end members. No other start was tried, so a lower state may exist, and a real alloy's spins may be disordered. The mixing energy is taken from each end member's own lowest state, which for YVO3 is ferromagnetic.", "Of its spins, 4 of the 4 on Gd ended against the net moment, and none had turned over.", "The structure is the supercell's average, in GdVO3's symmetry, and the atoms lie up to 0.04 Å from its sites. A learned potential took the relaxation's first steps, and DFT finished it.", "The formation energy is relative to hcp Y (ferromagnetic in r²SCAN, unlike the real metal; the moments lower that metal by about 40 meV per Y atom), ferromagnetic hcp Gd, V's fitted energy and O₂'s fitted energy."]}, "run_times": {"this_property": ["r²SCAN+U single point, 12 runs (20 atoms, spin-polarised): from 8 s (24 k-points, light settings) to 2.1 min (180 k-points) on 4 vCPUs, summing to 13 min.", "r²SCAN+U single point, 33 runs (spin-polarised, light settings): from 15 s to 1.8 min (both of those: 20 atoms, 90 k-points) on 16 vCPUs, summing to 22 min.", "r²SCAN+U search for the lowest filling of the orbitals, 4 runs (20 atoms, 18 k-points, spin-polarised, light settings): 36 s to 13 min each on 4 vCPUs, summing to 22 min.", "r²SCAN+U relaxation, 2 runs (20 atoms, spin-polarised): 80 s (36 k-points, 9 steps) and 5.1 min (180 k-points, 5 steps) on 4 vCPUs (Intel Xeon).", "r²SCAN+U relaxation (20 atoms, 90 k-points, spin-polarised, 4 steps): 23 s on 16 vCPUs (AMD EPYC).", "r²SCAN+U single point with band energies (20 atoms, 180 k-points, bands at 117 k-points, spin-polarised): 4 s on one H100 GPU.", "r²SCAN+U single point with band energies (20 atoms, 180 k-points, bands at 42 k-points, spin-polarised): 88 s on 4 vCPUs (Intel Xeon Platinum 8488C).", "The learned potential PET-OMat, first guess at the structure, which DFT may not use (20 atoms): 10 s on 4 vCPUs (AMD EPYC).", "r²SCAN+U single point, 10 runs (20 atoms): from 11 s (90 k-points, light settings) to 43 s (96 k-points, spin-polarised, light settings) on 4 vCPUs (AMD EPYC), summing to 4.8 min.", "r²SCAN+U single point, 24 runs (spin-polarised): from 16 s (20 atoms, 90 k-points, light settings) to 5.6 min (80 atoms, 48 k-points) on 16 vCPUs, summing to 26 min.", "r²SCAN+U relaxation, 4 runs (spin-polarised): from 24 s (20 atoms, 36 k-points, 8 steps) to 5.4 min (80 atoms, 3×3×3 k-mesh, 4 steps) on 16 vCPUs (AMD EPYC), summing to 7.2 min.", "r²SCAN+U single point with band energies, 5 runs (spin-polarised): from 17 s (20 atoms, 200 k-points, bands at 24 k-points) to 9.6 min (80 atoms, 48 k-points, bands at 61 k-points) on 16 vCPUs (AMD EPYC), summing to 26 min.", "The learned potential PET-OMat, relaxations of the shaken end members, with the choice of their supercell (80 atoms): 34 s on 4 vCPUs (AMD EPYC).", "icet and the learned potential PET-OMat, search for a special quasirandom structure, and its relaxation to start DFT from (80 atoms): 36 s on 4 vCPUs (AMD EPYC).", "r²SCAN+U relaxation, unconverged (80 atoms, 3×3×3 k-mesh, spin-polarised, 6 steps): 31 min on 16 vCPUs (AMD EPYC).", "HSE06 single point with band energies (80 atoms, 8 k-points, bands at 3 k-points, spin-polarised): 11 min on 32 vCPUs (AMD EPYC).", "Together these used 39 vCPU-hours and 4 s of an H100.", "Its runs, timed or not, include those on its pure end members."]}}